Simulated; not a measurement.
{"material": "amorphous SiO₂/largely crystalline HfO₂ with an oxide layer of 75% Ti and 25% Mg", "family": "dipole layers between amorphous silica and largely crystalline hafnia", "design": {"dopant": "Mg", "codopant": "Ti", "share": 75}, "added_cations_1e14_per_cm2": {"Mg": 1.81, "Ti": 5.44}, "method": "Learned potentials made this structure. NEP89 quenched the two films, and PET-MAD relaxed them, and then, with every mass set to 25 u, melted the middle of the stack at 5000 K, held it at 3200 K for 4.5 ps, cooled it to 1400 K in 9 ps and then to 100 K, and relaxed it. r²SCAN at 500 eV (PAW, Γ point, dipole correction) then relaxed it for up to 12 steps, towards 0.12 eV/Å. Atoms tagged 0 stayed where the potentials put them, and those tagged 2 moved as one body. The undoped stacks' and crystalline oxides' values were calculated beforehand in the DFT code, with the same PAW files. A threshold shift is the vacuum step of a blank, which is the same stack with a layer of HfO₂, less this stack's.", "check_against_measurements": "This method missed its check: for six elements, differences between mean shifts were 0.32 V off, where 0.25 was allowed and predicting no change gives 0.44. That supports a large change's direction, and not its size. The other quantities are unchecked. Measured with Ti alone, in other stacks: about +0.25 V for 1 nm of its oxide (Maeng et al., Applied Physics Letters 96, 082905, 2010).", "limits": "There is no silicon channel, gate metal or fixed charge, and the layer was put at the interface by hand. The potentials have no explicit long-range electrostatics. PET-MAD's energies favour large dipoles more than r²SCAN's do, so it probably exaggerates differences between layers. The slab's free faces can set its gap. The melt's height is fixed by an assumed volume for each oxide, which the added thickness mostly repeats.", "note": "This is one small glass. Its step scatters from glass to glass by 0.6 to 1.2 V, depending on the layer, so only the mean of many is a prediction. A state's shares are as the DFT code divides it among the atoms, and another division would give other shares.", "zero_of_the_shifts": "The blank only adds HfO₂ to HfO₂, which should shift nothing, yet its vacuum step lies 0.26 ± 0.05 V from that of the stack with no layer, for an unknown cause. So the zero of these shifts is unsure by about that much, and those from the blank were mostly more negative than the measured ones. This layer's mean shift is negative from the blank and positive from the stack with no layer, so the calculation doesn't show which way it moves a threshold.", "threshold_shift_of_all_cells_V": {"mean": -0.209, "standard_error": 0.064, "cells": 125, "mean_from_the_stack_with_no_layer": 0.057}, "r2SCAN": {"vacuum_step_hafnia_less_silica_eV": -1.34, "slab_gap_eV": 2.975, "highest_filled_state_shares": {"Si": 0.04, "O": 0.94, "Hf": 0.0, "Ti": 0.01, "Mg": 0.01}, "lowest_empty_state_shares": {"Si": 0.0, "O": 0.22, "Hf": 0.06, "Ti": 0.72, "Mg": 0.0}, "threshold_shift_V": -0.188, "largest_force_left_eV_per_angstrom": 0.575, "dopants": {"Mg": {"effective_coordination_number": 4.16, "oxygen_bond_angstrom": 1.992, "share_of_its_oxygens_on_Si": 0.25, "share_of_its_oxygens_on_Hf": 0.5}, "Ti": {"effective_coordination_number": 4.37, "oxygen_bond_angstrom": 1.868, "share_of_its_oxygens_on_Si": 0.21, "share_of_its_oxygens_on_Hf": 0.62}}, "Si_O_Si_bridges": 44, "oxygens_on_one_Si": 8, "O_O_bonds": 0}, "structure_from_the_learned_potentials": {"cell_angstrom": [10.5, 10.5, 29.0], "elements": "Si O O O O O O O O O Si O Si O O Si Si Si O O O O Si O O O O O Si O O Si O O O Si Si O O O O O O O O Si O Si O O Si Si Si O Si Si Si Si O O Si O O Si O O O Si O O Si O O O Hf Hf Hf O O Hf Hf O O O O Hf O O O Hf O O Hf O O O Hf O O Hf Hf Hf O Hf O O O O Hf O Hf O O O Hf Hf O O O O Hf O Hf O Hf O O O O Hf O O O O O O O Hf O O O O Hf Hf O Ti O O Ti O O Ti O O Mg Mg O Ti Ti O O O O Ti O O", "tags": "1011111110001011000010010010010011111100010010001011111110001100110001112112111111112222111212121212212112212222211121222121221212221121112112221111111111111111111111", "positions_angstrom": [[6.815, 4.563, 11.9], [1.604, 3.578, 8.797], [8.889, 1.429, 10.088], [2.24, 2.739, 11.247], [8.039, 5.597, 12.064], [7.98, 9.601, 9.881], [7.27, 0.099, 12.281], [5.67, 4.955, 10.806], [5.414, 9.517, 10.721], [5.848, 6.997, 9.16], [1.526, 3.075, 7.264], [8.261, 9.441, 5.533], [8.981, 2.515, 11.286], [1.726, 1.472, 7.199], [9.542, 7.697, 12.213], [0.519, 8.252, 11.959], [8.939, 3.014, 6.179], [4.393, 4.19, 7.206], [9.164, 0.213, 7.656], [5.529, 4.785, 6.148], [4.332, 1.384, 10.445], [5.599, 0.946, 6.362], [9.341, 0.075, 6.038], [0.945, 8.998, 13.369], [7.541, 5.536, 7.717], [2.897, 3.779, 6.601], [4.966, 9.78, 14.363], [0.413, 10.182, 5.777], [8.28, 0.438, 8.977], [1.437, 6.961, 11.696], [4.138, 5.215, 8.439], [7.196, 8.347, 6.165], [10.278, 3.33, 10.693], [7.061, 7.998, 11.761], [1.038, 1.072, 9.688], [5.611, 5.258, 14.732], [1.41, 9.981, 9.598], [4.227, 2.912, 12.767], [1.435, 9.415, 8.017], [3.192, 10.084, 6.128], [8.231, 4.339, 5.476], [3.139, 0.545, 12.618], [5.116, 2.912, 7.902], [6.744, 0.899, 8.691], [8.472, 6.798, 9.844], [7.1, 5.345, 6.158], [7.702, 2.66, 7.203], [7.386, 6.855, 8.661], [2.862, 9.72, 10.235], [7.171, 6.848, 5.477], [1.128, 2.669, 10.085], [4.83, 5.901, 9.752], [3.508, 1.875, 11.753], [7.513, 3.21, 11.375], [4.326, 10.33, 9.928], [8.305, 7.039, 11.441], [6.963, 9.524, 11.17], [1.708, 10.411, 6.76], [7.702, 8.119, 7.695], [9.097, 1.572, 5.387], [3.398, 4.063, 13.579], [3.299, 5.408, 12.708], [4.488, 10.1, 8.357], [6.295, 1.896, 7.5], [0.435, 9.197, 10.629], [5.087, 9.686, 17.197], [5.653, 8.899, 6.183], [4.717, 10.113, 6.748], [10.487, 3.394, 6.69], [3.725, 6.726, 10.553], [3.017, 6.82, 11.991], [3.429, 8.125, 12.858], [4.742, 5.903, 23.612], [1.151, 5.538, 19.776], [8.434, 5.136, 16.678], [6.181, 9.406, 22.086], [1.801, 1.378, 16.569], [0.509, 0.913, 18.099], [3.842, 1.733, 16.37], [9.679, 0.289, 19.309], [10.5, 6.774, 18.629], [5.942, 1.884, 18.316], [4.813, 7.063, 17.384], [6.177, 6.122, 19.927], [2.3, 5.905, 23.561], [0.93, 2.405, 22.08], [9.993, 9.404, 23.612], [5.066, 0.656, 21.794], [1.981, 3.503, 14.095], [5.666, 5.414, 18.153], [9.282, 8.619, 18.834], [10.315, 7.655, 21.798], [1.223, 7.933, 15.71], [5.067, 7.654, 21.799], [3.592, 9.45, 19.746], [10.316, 4.156, 21.796], [8.57, 8.831, 16.794], [2.3, 2.405, 23.554], [7.526, 6.95, 17.613], [8.847, 4.153, 23.189], [6.184, 2.404, 22.091], [9.368, 4.083, 19.776], [9.993, 5.904, 23.612], [7.485, 7.653, 19.593], [10.208, 9.304, 15.838], [5.066, 4.153, 21.798], [2.342, 0.652, 21.599], [0.66, 2.754, 20.003], [0.932, 5.906, 22.086], [2.3, 9.408, 23.559], [3.594, 4.152, 23.186], [7.551, 2.407, 23.568], [7.594, 4.15, 21.605], [1.921, 0.122, 15.003], [2.294, 3.807, 19.202], [0.928, 4.285, 15.536], [7.594, 0.66, 21.605], [4.038, 4.588, 18.752], [7.593, 7.654, 21.604], [4.741, 9.404, 23.61], [3.594, 0.653, 23.184], [1.438, 6.114, 15.133], [6.181, 5.903, 22.088], [5.452, 6.857, 14.584], [3.595, 7.653, 23.188], [7.551, 9.408, 23.559], [9.061, 6.102, 19.925], [2.344, 4.156, 21.6], [0.829, 9.692, 20.005], [8.846, 7.654, 23.188], [9.995, 2.403, 23.609], [10.315, 0.654, 21.794], [0.186, 2.105, 15.434], [7.571, 4.201, 18.407], [4.742, 2.402, 23.613], [3.211, 1.857, 19.128], [1.801, 3.462, 17.21], [3.553, 8.487, 17.97], [7.551, 5.906, 23.561], [6.496, 9.237, 19.953], [10.054, 4.754, 17.908], [2.344, 7.654, 21.604], [0.931, 9.405, 22.084], [8.847, 0.654, 23.189], [9.381, 2.217, 12.845], [5.244, 8.389, 15.567], [9.478, 4.489, 15.059], [2.675, 10.351, 17.682], [4.48, 0.911, 17.733], [3.208, 8.412, 15.693], [8.306, 0.249, 17.732], [3.15, 9.695, 13.8], [1.657, 7.685, 17.735], [8.551, 0.665, 14.771], [0.008, 0.028, 14.322], [6.935, 10.269, 14.076], [8.694, 2.144, 19.454], [9.034, 2.368, 14.694], [7.628, 2.1, 17.886], [6.306, 4.524, 13.457], [7.994, 2.872, 16.265], [7.098, 8.83, 15.487], [4.208, 4.485, 14.931], [2.358, 0.221, 19.63], [6.42, 5.018, 16.131], [9.811, 6.964, 16.656]]}, "structure_after_r2SCAN": {"cell_angstrom": [10.5, 10.5, 29.0], "elements": "Si O O O O O O O O O Si O Si O O Si Si Si O O O O Si O O O O O Si O O Si O O O Si Si O O O O O O O O Si O Si O O Si Si Si O Si Si Si Si O O Si O O Si O O O Si O O Si O O O Hf Hf Hf O O Hf Hf O O O O Hf O O O Hf O O Hf O O O Hf O O Hf Hf Hf O Hf O O O O Hf O Hf O O O Hf Hf O O O O Hf O Hf O Hf O O O O Hf O O O O O O O Hf O O O O Hf Hf O Ti O O Ti O O Ti O O Mg Mg O Ti Ti O O O O Ti O O", "tags": "1011111110001011000010010010010011111100010010001011111110001100110001112112111111112222111212121212212112212222211121222121221212221121112112221111111111111111111111", "positions_angstrom": [[6.853, 4.552, 11.874], [1.604, 3.578, 8.797], [8.94, 1.444, 10.031], [2.332, 2.667, 11.215], [7.854, 5.763, 12.215], [7.947, 9.638, 9.921], [6.925, 0.284, 12.234], [5.674, 4.928, 10.811], [5.369, 9.331, 10.668], [5.848, 6.997, 9.16], [1.526, 3.075, 7.264], [8.261, 9.441, 5.533], [9.038, 2.535, 11.22], [1.726, 1.472, 7.199], [9.598, 7.652, 12.205], [0.543, 8.156, 11.737], [8.939, 3.014, 6.179], [4.393, 4.19, 7.206], [9.164, 0.213, 7.656], [5.529, 4.785, 6.148], [4.359, 1.247, 10.438], [5.599, 0.946, 6.362], [9.341, 0.075, 6.038], [1.149, 9.08, 12.912], [7.541, 5.536, 7.717], [2.897, 3.779, 6.601], [4.995, 9.394, 14.247], [0.413, 10.182, 5.777], [8.28, 0.438, 8.977], [1.397, 6.798, 11.584], [4.138, 5.215, 8.439], [7.196, 8.347, 6.165], [10.381, 3.308, 10.723], [7.175, 8.226, 11.956], [1.067, 1.022, 9.718], [5.789, 4.855, 14.738], [1.391, 9.931, 9.572], [4.312, 2.787, 12.719], [1.435, 9.415, 8.017], [3.192, 10.084, 6.128], [8.231, 4.339, 5.476], [3.179, 0.468, 12.638], [5.116, 2.912, 7.902], [6.744, 0.899, 8.691], [8.371, 6.833, 9.931], [7.1, 5.345, 6.158], [7.702, 2.66, 7.203], [7.386, 6.855, 8.661], [2.821, 9.606, 10.249], [7.171, 6.848, 5.477], [1.197, 2.628, 10.084], [4.854, 5.868, 9.748], [3.563, 1.765, 11.738], [7.686, 3.404, 11.128], [4.286, 10.207, 9.921], [8.255, 7.126, 11.523], [6.871, 9.636, 11.156], [1.708, 10.411, 6.76], [7.702, 8.119, 7.695], [9.097, 1.572, 5.387], [3.423, 3.839, 13.589], [3.139, 5.145, 12.696], [4.488, 10.1, 8.357], [6.295, 1.896, 7.5], [0.344, 9.006, 10.37], [5.298, 9.046, 17.176], [5.653, 8.899, 6.183], [4.717, 10.113, 6.748], [10.487, 3.394, 6.69], [3.718, 6.608, 10.578], [2.94, 6.557, 11.968], [3.393, 7.752, 12.956], [4.914, 5.146, 23.555], [1.245, 4.767, 19.78], [8.595, 4.692, 16.7], [6.352, 8.649, 22.029], [1.917, 0.733, 16.576], [0.553, 0.171, 17.928], [3.96, 1.091, 16.334], [9.831, -0.379, 19.279], [10.69, 6.194, 18.697], [6.08, 1.288, 18.244], [4.905, 6.188, 17.728], [6.414, 5.31, 19.888], [2.472, 5.148, 23.504], [1.102, 1.648, 22.023], [10.164, 8.648, 23.555], [5.238, -0.101, 21.737], [2.097, 3.127, 14.148], [5.811, 4.53, 18.19], [9.39, 7.996, 18.87], [10.487, 6.898, 21.741], [1.487, 7.364, 15.898], [5.239, 6.897, 21.742], [3.816, 8.747, 19.772], [10.488, 3.399, 21.739], [8.684, 8.24, 16.726], [2.472, 1.648, 23.497], [7.626, 6.465, 17.471], [9.018, 3.396, 23.132], [6.355, 1.648, 22.034], [9.583, 3.4, 19.667], [10.164, 5.147, 23.555], [7.597, 6.949, 19.51], [10.333, 8.576, 15.681], [5.238, 3.396, 21.741], [2.514, -0.105, 21.542], [0.837, 1.938, 19.946], [1.103, 5.149, 22.029], [2.472, 8.651, 23.502], [3.766, 3.395, 23.129], [7.723, 1.65, 23.511], [7.766, 3.393, 21.548], [2.092, -0.686, 15.081], [2.456, 3.059, 19.231], [1.013, 3.71, 15.656], [7.766, -0.097, 21.548], [4.251, 3.68, 18.851], [7.765, 6.897, 21.547], [4.913, 8.647, 23.553], [3.766, -0.104, 23.127], [1.569, 5.55, 15.314], [6.352, 5.146, 22.031], [5.718, 6.456, 14.626], [3.767, 6.896, 23.13], [7.723, 8.651, 23.502], [9.186, 5.405, 19.81], [2.516, 3.399, 21.543], [1.003, 8.998, 19.934], [9.017, 6.897, 23.131], [10.166, 1.646, 23.552], [10.487, -0.103, 21.737], [0.377, 1.487, 15.319], [7.81, 3.532, 18.274], [4.913, 1.645, 23.556], [3.374, 1.139, 19.101], [1.946, 2.756, 17.236], [3.854, 7.762, 17.995], [7.723, 5.149, 23.504], [6.6, 8.503, 19.915], [10.278, 4.131, 17.815], [2.515, 6.897, 21.547], [1.103, 8.648, 22.027], [9.018, -0.103, 23.132], [9.279, 2.168, 12.774], [5.364, 8.075, 15.42], [9.573, 3.901, 15.149], [2.851, 9.683, 17.68], [4.617, 0.278, 17.69], [3.503, 7.676, 15.896], [8.423, -0.426, 17.698], [3.148, 9.449, 13.582], [1.867, 7.073, 17.87], [8.84, 0.091, 14.366], [0.182, -0.547, 14.331], [7.099, 9.805, 13.845], [8.867, 1.488, 19.353], [9.166, 1.814, 14.586], [7.776, 1.409, 17.774], [6.425, 4.179, 13.407], [8.015, 1.979, 16.085], [7.252, 8.501, 15.398], [4.306, 4.237, 14.899], [2.579, -0.533, 19.606], [6.587, 4.424, 16.097], [9.977, 6.398, 16.784]]}, "run_times": ["melt and quench of 2 cells with the learned potential PET-MAD, 64 runs (166 atoms): 2,293 to 5,733 s each on 4 vCPUs (AMD EPYC, Intel Xeon).", "r²SCAN relaxation, 127 runs (166 atoms): 90 to 1,188 s each on 16 vCPUs (AMD EPYC, Intel Xeon).", "HSE06 single point, 4 runs (166 atoms): 429 to 590 s each on 16 vCPUs (AMD EPYC)."]}